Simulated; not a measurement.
{"material": "amorphous Al₀.₅Ge₀.₅O₁.₂₇N₀.₃₂ on GaN", "family": "amorphous insulators on GaN and silicon carbide", "design": {"channel": "GaN", "host": "Al", "guest": "Ge", "share": 0.5, "nitrogen": 0.2}, "what": "one periodic stack of amorphous Al₀.₅Ge₀.₅O₁.₂₇N₀.₃₂ and GaN(0001), with two interfaces", "formula": "Al25Ga120Ge25H18N137O71", "method": "Quenched from the melt with the learned potential PET-MAD, and partly relaxed in r²SCAN with the channel's inner planes held. The barriers use this stack's line-up, HSE06 edges for the channel, and dielectric-dependent PBE0 edges for the vibrating glass. The channel is two mirrored halves, whose backs are capped with hydrogen and face each other across a gap.", "check_against_measurements": {"summary": "Barriers for holes were compared with 18 photoemission values from three groups, mostly of simple oxides on GaN. A change of insulator within one group's values was 0.63 eV off, against 1.03 eV for predicting no change, but among the metal oxides alone it was hardly better than predicting no change. Barriers for electrons failed the same check (1.6 eV off, no better than no change), and oxynitrides, the interface's own dipole and the other properties are unchecked.", "properties": {"barrier for holes": {"bar": "missed, with an error in a change of 0.63 eV, where 0.5 was allowed and predicting no change gives 1.03", "least_change_taken_as_resolved": "0.65 eV"}}, "failed": {"barrier for electrons": "an error in a change of 1.63 eV, against a bar of 0.50 and 1.60 for predicting no change"}}, "known_limit": "Against 12 measured cases on GaN and SiC, ten of this method's conduction edges were within about 0.8 eV, as often high as low. MgO's was about 3 eV too low, and that of an oxide of Al and Ti 1.5 eV too high. So a change in the barrier for electrons between insulators was no better than predicting none.", "caveats": ["By our own rule, a cell is partly crystallised if its cations' strongest Bragg peak is over half a perfect crystal's. Glassy ones have 0.15 to 0.4 of it, and some lie between.", "The hybrid's gaps of these glasses can miss those of real films by about 2 eV either way. Silica's is 9.9 eV against a measured 8.9 (Afanas'ev and Stesmans, 2000), and MgO's barriers on GaN are 2.3 eV for holes and 0.1 for electrons, against a measured 1.2 and 2.8 (Supardan and colleagues, 2019)."], "against_photoemission": "This very pair wasn't compared. In the check's Al₂O₃ on GaN, the insulator's conduction edge over the channel's valence edge is 0.13 eV above the median of 3 series of measurements (whose values span 0.8 eV), and the barrier for holes is within 0.1 eV of the median of 2 series of measurements (whose values span 0.8 eV). In the check's Al₀.₆₄Ti₀.₃₆O₁.₆₈ on GaN, the insulator's conduction edge over the channel's valence edge is 1.55 eV above one group's measured value, and the barrier for holes is 0.66 eV above one group's measured value. Nitrogen moves the valence edge, and this design may miss by another amount.", "quench_ps": 13.8, "partly_crystallised": false, "strongest_bragg_peak_of_the_cations": 0.279, "barriers_ev": {"electrons": 1.283, "holes": 1.06}, "r2scan_gap_at_one_k_point_ev": 2.101, "largest_force_left_ev_angstrom": 0.049, "structure_from_learned_potential": {"lattice_angstrom": [[9.567, 5.524, 0.0], [-9.567, 5.524, 0.0], [0.0, 0.0, 47.649]], "sites_fractional": [["Ga", 0.9972, 0.499, 0.5899], ["Ga", 0.1725, 0.8351, 0.5895], ["Ga", 0.0055, 0.0084, 0.5876], ["Ga", 0.17, 0.3402, 0.5898], ["Ga", 0.3354, 0.6686, 0.586], ["Ga", 0.3329, 0.1711, 0.589], ["Ga", 0.5056, 0.5003, 0.5882], ["Ga", 0.6711, 0.8319, 0.5871], ["Ga", 0.5004, 0.0018, 0.5873], ["Ga", 0.6647, 0.3298, 0.5888], ["Ga", 0.8401, 0.6653, 0.5907], ["Ga", 0.8309, 0.1626, 0.5874], ["N", 0.1651, 0.6643, 0.5752], ["N", 0.3346, 0.0027, 0.5753], ["N", 0.1695, 0.1745, 0.574], ["N", 0.338, 0.5029, 0.5749], ["N", 0.5047, 0.8359, 0.575], ["N", 0.5018, 0.3345, 0.5742], ["N", 0.6741, 0.6671, 0.5753], ["N", 0.8331, 0.999, 0.5741], ["N", 0.6674, 0.165, 0.5743], ["N", 0.8329, 0.4985, 0.5757], ["N", 0.0043, 0.8358, 0.5771], ["N", 0.9986, 0.3324, 0.5765], ["Ga", 0.1656, 0.666, 0.5343], ["Ga", 0.333, 0.0008, 0.5344], ["Ga", 0.1676, 0.1682, 0.534], ["Ga", 0.3338, 0.4993, 0.5342], ["Ga", 0.5011, 0.8341, 0.5338], ["Ga", 0.5001, 0.3332, 0.5342], ["Ga", 0.6678, 0.6661, 0.5344], ["Ga", 0.8336, 0.0001, 0.5337], ["Ga", 0.6668, 0.1669, 0.5338], ["Ga", 0.833, 0.4998, 0.5348], ["Ga", 0.0002, 0.8333, 0.5351], ["Ga", 0.0004, 0.3335, 0.5349], ["N", 0.0, 0.5, 0.5209], ["N", 0.1667, 0.8333, 0.5209], ["N", 0.0, 0.0, 0.5209], ["N", 0.1667, 0.3333, 0.5209], ["N", 0.3333, 0.6667, 0.5209], ["N", 0.3333, 0.1667, 0.5209], ["N", 0.5, 0.5, 0.5209], ["N", 0.6667, 0.8333, 0.5209], ["N", 0.5, 0.0, 0.5209], ["N", 0.6667, 0.3333, 0.5209], ["N", 0.8333, 0.6667, 0.5209], ["N", 0.8333, 0.1667, 0.5209], ["Ga", 0.0, 0.5, 0.4798], ["Ga", 0.1667, 0.8333, 0.4798], ["Ga", 0.0, 0.0, 0.4798], ["Ga", 0.1667, 0.3333, 0.4798], ["Ga", 0.3333, 0.6667, 0.4798], ["Ga", 0.3333, 0.1667, 0.4798], ["Ga", 0.5, 0.5, 0.4798], ["Ga", 0.6667, 0.8333, 0.4798], ["Ga", 0.5, 0.0, 0.4798], ["Ga", 0.6667, 0.3333, 0.4798], ["Ga", 0.8333, 0.6667, 0.4798], ["Ga", 0.8333, 0.1667, 0.4798], ["N", 0.1667, 0.6667, 0.4664], ["N", 0.3333, 1.0, 0.4664], ["N", 0.1667, 0.1667, 0.4664], ["N", 0.3333, 0.5, 0.4664], ["N", 0.5, 0.8333, 0.4664], ["N", 0.5, 0.3333, 0.4664], ["N", 0.6667, 0.6667, 0.4664], ["N", 0.8333, 1.0, 0.4664], ["N", 0.6667, 0.1667, 0.4664], ["N", 0.8333, 0.5, 0.4664], ["N", 0.0, 0.8333, 0.4664], ["N", 1.0, 0.3333, 0.4664], ["Ga", 0.1667, 0.6667, 0.4253], ["Ga", 0.3333, 1.0, 0.4253], ["Ga", 0.1667, 0.1667, 0.4253], ["Ga", 0.3333, 0.5, 0.4253], ["Ga", 0.5, 0.8333, 0.4253], ["Ga", 0.5, 0.3333, 0.4253], ["Ga", 0.6667, 0.6667, 0.4253], ["Ga", 0.8333, 1.0, 0.4253], ["Ga", 0.6667, 0.1667, 0.4253], ["Ga", 0.8333, 0.5, 0.4253], ["Ga", 0.0, 0.8333, 0.4253], ["Ga", 1.0, 0.3333, 0.4253], ["N", 0.0, 0.5, 0.4119], ["N", 0.1667, 0.8333, 0.4119], ["N", 0.0, 0.0, 0.4119], ["N", 0.1667, 0.3333, 0.4119], ["N", 0.3333, 0.6667, 0.4119], ["N", 0.3333, 0.1667, 0.4119], ["N", 0.5, 0.5, 0.4119], ["N", 0.6667, 0.8333, 0.4119], ["N", 0.5, 0.0, 0.4119], ["N", 0.6667, 0.3333, 0.4119], ["N", 0.8333, 0.6667, 0.4119], ["N", 0.8333, 0.1667, 0.4119], ["Ga", 0.0, 0.5, 0.3708], ["Ga", 0.1667, 0.8333, 0.3708], ["Ga", 0.0, 0.0, 0.3708], ["Ga", 0.1667, 0.3333, 0.3708], ["Ga", 0.3333, 0.6667, 0.3708], ["Ga", 0.3333, 0.1667, 0.3708], ["Ga", 0.5, 0.5, 0.3708], ["Ga", 0.6667, 0.8333, 0.3708], ["Ga", 0.5, 0.0, 0.3708], ["Ga", 0.6667, 0.3333, 0.3708], ["Ga", 0.8333, 0.6667, 0.3708], ["Ga", 0.8333, 0.1667, 0.3708], ["N", 0.1667, 0.6667, 0.3574], ["N", 0.3333, 1.0, 0.3574], ["N", 0.1667, 0.1667, 0.3574], ["N", 0.3333, 0.5, 0.3574], ["N", 0.5, 0.8333, 0.3574], ["N", 0.5, 0.3333, 0.3574], ["N", 0.6667, 0.6667, 0.3574], ["N", 0.8333, 1.0, 0.3574], ["N", 0.6667, 0.1667, 0.3574], ["N", 0.8333, 0.5, 0.3574], ["N", 0.0, 0.8333, 0.3574], ["N", 1.0, 0.3333, 0.3574], ["H", 0.3333, 1.0, 0.336], ["H", 0.1667, 0.1667, 0.336], ["H", 0.3333, 0.5, 0.336], ["H", 0.5, 0.8333, 0.336], ["H", 0.6667, 0.6667, 0.336], ["H", 0.6667, 0.1667, 0.336], ["H", 0.8333, 0.5, 0.336], ["H", 0.0, 0.8333, 0.336], ["H", 1.0, 0.3333, 0.336], ["Ga", 0.0023, 0.5006, 0.9969], ["Ga", 0.1732, 0.8324, 0.9981], ["Ga", 0.0026, 0.003, 0.0044], ["Ga", 0.1653, 0.3333, 0.0011], ["Ga", 0.3361, 0.6713, 0.0028], ["Ga", 0.3305, 0.1652, 0.0006], ["Ga", 0.4997, 0.5007, 0.0017], ["Ga", 0.6703, 0.8339, 0.0011], ["Ga", 0.5012, 0.0083, 0.9975], ["Ga", 0.6642, 0.3383, 0.9989], ["Ga", 0.8386, 0.6711, 0.9987], ["Ga", 0.828, 0.162, 0.0016], ["N", 0.1665, 0.6657, 0.0139], ["N", 0.333, 0.0005, 0.0132], ["N", 0.1697, 0.1699, 0.0151], ["N", 0.3338, 0.5023, 0.0144], ["N", 0.5051, 0.8415, 0.0129], ["N", 0.4964, 0.3326, 0.0137], ["N", 0.6689, 0.6645, 0.0136], ["N", 0.8343, 0.9995, 0.0158], ["N", 0.665, 0.1728, 0.013], ["N", 0.8341, 0.5006, 0.0119], ["N", 0.0068, 0.8356, 0.0129], ["N", 0.9965, 0.3316, 0.0127], ["Ga", 0.1656, 0.6663, 0.0544], ["Ga", 0.3331, 0.9993, 0.054], ["Ga", 0.168, 0.1677, 0.0554], ["Ga", 0.3334, 0.5002, 0.0551], ["Ga", 0.5014, 0.8356, 0.0542], ["Ga", 0.4998, 0.3329, 0.0546], ["Ga", 0.6677, 0.6665, 0.0545], ["Ga", 0.8332, 0.0001, 0.0557], ["Ga", 0.6657, 0.1675, 0.054], ["Ga", 0.8337, 0.4997, 0.0533], ["Ga", 0.0013, 0.8326, 0.0542], ["Ga", 0.9994, 0.3338, 0.0539], ["N", 0.0, 0.5, 0.0679], ["N", 0.1667, 0.8333, 0.0679], ["N", 0.0, 0.0, 0.0679], ["N", 0.1667, 0.3333, 0.0679], ["N", 0.3333, 0.6667, 0.0679], ["N", 0.3333, 0.1667, 0.0679], ["N", 0.5, 0.5, 0.0679], ["N", 0.6667, 0.8333, 0.0679], ["N", 0.5, 0.0, 0.0679], ["N", 0.6667, 0.3333, 0.0679], ["N", 0.8333, 0.6667, 0.0679], ["N", 0.8333, 0.1667, 0.0679], ["Ga", 0.0, 0.5, 0.109], ["Ga", 0.1667, 0.8333, 0.109], ["Ga", 0.0, 0.0, 0.109], ["Ga", 0.1667, 0.3333, 0.109], ["Ga", 0.3333, 0.6667, 0.109], ["Ga", 0.3333, 0.1667, 0.109], ["Ga", 0.5, 0.5, 0.109], ["Ga", 0.6667, 0.8333, 0.109], ["Ga", 0.5, 0.0, 0.109], ["Ga", 0.6667, 0.3333, 0.109], ["Ga", 0.8333, 0.6667, 0.109], ["Ga", 0.8333, 0.1667, 0.109], ["N", 0.1667, 0.6667, 0.1224], ["N", 0.3333, 1.0, 0.1224], ["N", 0.1667, 0.1667, 0.1224], ["N", 0.3333, 0.5, 0.1224], ["N", 0.5, 0.8333, 0.1224], ["N", 0.5, 0.3333, 0.1224], ["N", 0.6667, 0.6667, 0.1224], ["N", 0.8333, 1.0, 0.1224], ["N", 0.6667, 0.1667, 0.1224], ["N", 0.8333, 0.5, 0.1224], ["N", 0.0, 0.8333, 0.1224], ["N", 1.0, 0.3333, 0.1224], ["Ga", 0.1667, 0.6667, 0.1635], ["Ga", 0.3333, 1.0, 0.1635], ["Ga", 0.1667, 0.1667, 0.1635], ["Ga", 0.3333, 0.5, 0.1635], ["Ga", 0.5, 0.8333, 0.1635], ["Ga", 0.5, 0.3333, 0.1635], ["Ga", 0.6667, 0.6667, 0.1635], ["Ga", 0.8333, 1.0, 0.1635], ["Ga", 0.6667, 0.1667, 0.1635], ["Ga", 0.8333, 0.5, 0.1635], ["Ga", 0.0, 0.8333, 0.1635], ["Ga", 1.0, 0.3333, 0.1635], ["N", 0.0, 0.5, 0.177], ["N", 0.1667, 0.8333, 0.177], ["N", 0.0, 0.0, 0.177], ["N", 0.1667, 0.3333, 0.177], ["N", 0.3333, 0.6667, 0.177], ["N", 0.3333, 0.1667, 0.177], ["N", 0.5, 0.5, 0.177], ["N", 0.6667, 0.8333, 0.177], ["N", 0.5, 0.0, 0.177], ["N", 0.6667, 0.3333, 0.177], ["N", 0.8333, 0.6667, 0.177], ["N", 0.8333, 0.1667, 0.177], ["Ga", 0.0, 0.5, 0.218], ["Ga", 0.1667, 0.8333, 0.218], ["Ga", 0.0, 0.0, 0.218], ["Ga", 0.1667, 0.3333, 0.218], ["Ga", 0.3333, 0.6667, 0.218], ["Ga", 0.3333, 0.1667, 0.218], ["Ga", 0.5, 0.5, 0.218], ["Ga", 0.6667, 0.8333, 0.218], ["Ga", 0.5, 0.0, 0.218], ["Ga", 0.6667, 0.3333, 0.218], ["Ga", 0.8333, 0.6667, 0.218], ["Ga", 0.8333, 0.1667, 0.218], ["N", 0.1667, 0.6667, 0.2315], ["N", 0.3333, 1.0, 0.2315], ["N", 0.1667, 0.1667, 0.2315], ["N", 0.3333, 0.5, 0.2315], ["N", 0.5, 0.8333, 0.2315], ["N", 0.5, 0.3333, 0.2315], ["N", 0.6667, 0.6667, 0.2315], ["N", 0.8333, 1.0, 0.2315], ["N", 0.6667, 0.1667, 0.2315], ["N", 0.8333, 0.5, 0.2315], ["N", 0.0, 0.8333, 0.2315], ["N", 1.0, 0.3333, 0.2315], ["H", 0.3333, 1.0, 0.2529], ["H", 0.1667, 0.1667, 0.2529], ["H", 0.3333, 0.5, 0.2529], ["H", 0.5, 0.8333, 0.2529], ["H", 0.6667, 0.6667, 0.2529], ["H", 0.6667, 0.1667, 0.2529], ["H", 0.8333, 0.5, 0.2529], ["H", 0.0, 0.8333, 0.2529], ["H", 1.0, 0.3333, 0.2529], ["O", 0.8917, 0.8847, 0.9217], ["Al", 0.6879, 0.6588, 0.6422], ["O", 0.6641, 0.7879, 0.7219], ["Al", 0.7271, 0.7819, 0.7546], ["O", 0.6772, 0.6825, 0.678], ["Al", 0.6549, 0.0569, 0.9364], ["O", 0.5536, 0.6645, 0.7736], ["Ge", 0.1731, 0.1981, 0.6406], ["O", 0.2634, 0.3764, 0.7667], ["O", 0.3341, 0.5093, 0.914], ["O", 0.8255, 0.2792, 0.7275], ["Al", 0.6143, 0.2849, 0.761], ["Ge", 0.6656, 0.1992, 0.8793], ["N", 0.8525, 0.9866, 0.678], ["Al", 0.3685, 0.5321, 0.6406], ["Ge", 0.8549, 0.7087, 0.9269], ["Al", 0.2718, 0.9884, 0.8454], ["O", 0.1362, 0.4576, 0.724], ["O", 0.686, 0.584, 0.9178], ["Ge", 0.8671, 0.3145, 0.7951], ["O", 0.3617, 0.5556, 0.82], ["N", 0.4893, 0.0201, 0.9578], ["Ge", 0.8394, 1.0, 0.6414], ["O", 0.0054, 0.3179, 0.7743], ["Al", 0.4926, 0.3306, 0.6408], ["Ge", 0.5497, 0.5054, 0.7618], ["N", 0.6236, 0.2878, 0.6266], ["Ge", 0.4666, 0.328, 0.7117], ["Al", 0.2867, 0.5238, 0.7445], ["O", 0.4603, 0.2929, 0.9165], ["O", 0.1981, 0.8413, 0.8669], ["O", 0.9136, 0.799, 0.8653], ["Al", 0.7466, 0.3133, 0.6986], ["N", 0.4389, 0.709, 0.871], ["O", 0.8015, 0.945, 0.7692], ["Ge", 0.8876, 0.5931, 0.7676], ["N", 0.1193, 0.9844, 0.8275], ["O", 0.9637, 0.2741, 0.6725], ["O", 0.1122, 0.1339, 0.913], ["O", 0.7445, 0.8919, 0.8785], ["Al", 0.9376, 0.034, 0.8958], ["O", 0.8257, 0.9371, 0.823], ["Ge", 0.3132, 0.0309, 0.7428], ["O", 0.3094, 0.1504, 0.9601], ["O", 0.1833, 0.2679, 0.8159], ["O", 0.4226, 0.4286, 0.8662], ["O", 0.1343, 0.5727, 0.6707], ["Ge", 0.7364, 0.9816, 0.7988], ["Al", 0.2849, 0.6487, 0.6912], ["Al", 0.8012, 0.8293, 0.6977], ["O", 0.5833, 0.282, 0.8656], ["O", 0.6356, 0.6659, 0.8369], ["Ge", 0.0313, 0.7657, 0.7146], ["O", 0.596, 0.0284, 0.8681], ["Al", 0.4303, 0.6881, 0.7937], ["O", 0.3611, 0.6828, 0.6255], ["Ge", 0.9838, 0.4392, 0.8572], ["O", 0.485, 0.5011, 0.9614], ["Al", 0.3777, 0.8316, 0.9433], ["O", 0.0164, 0.7444, 0.6788], ["O", 0.2481, 0.7063, 0.9177], ["Ge", 0.4644, 0.5834, 0.8511], ["O", 0.4871, 0.3374, 0.6765], ["O", 0.1963, 0.8173, 0.6272], ["O", 0.2102, 0.8104, 0.9604], ["O", 0.3919, 0.0063, 0.8208], ["Ge", 0.3415, 0.824, 0.6425], ["O", 0.2114, 0.0457, 0.7727], ["O", 0.485, 0.085, 0.7632], ["O", 0.8247, 0.456, 0.6773], ["N", 0.7199, 0.1378, 0.8004], ["Al", 0.0865, 0.6639, 0.9396], ["O", 0.6483, 0.1548, 0.679], ["N", 0.4804, 0.4881, 0.7263], ["O", 0.6345, 0.1839, 0.9167], ["Al", 0.0624, 0.4186, 0.6513], ["O", 0.9238, 0.8378, 0.7227], ["Ge", 0.9961, 0.1527, 0.6896], ["O", 0.6202, 0.3201, 0.724], ["Ge", 0.1709, 0.18, 0.9463], ["O", 0.8367, 0.648, 0.6307], ["Al", 0.5787, 0.8795, 0.8847], ["O", 0.0111, 0.0509, 0.9659], ["Al", 0.4881, 0.1777, 0.9417], ["Ge", 0.841, 0.9759, 0.9486], ["Al", 0.191, 0.416, 0.7987], ["Al", 0.5183, 0.0306, 0.7983], ["O", 0.5368, 0.8848, 0.9206], ["Al", 0.306, 0.2436, 0.767], ["Ge", 0.9883, 0.3106, 0.7363], ["O", 0.6115, 0.3367, 0.9606], ["O", 0.955, 0.5782, 0.853], ["Ge", 0.7805, 0.8151, 0.8502], ["N", 0.0056, 0.0682, 0.6244], ["O", 0.7417, 0.6247, 0.7598], ["O", 0.3916, 0.5807, 0.6756], ["O", 0.538, 0.8735, 0.7983], ["N", 0.3221, 0.1957, 0.6273], ["N", 0.7925, 0.4087, 0.7785], ["N", 0.3223, 0.1856, 0.7297], ["Al", 0.573, 0.4442, 0.9377], ["O", 0.2924, 0.1489, 0.8622], ["O", 0.9657, 0.6101, 0.7343], ["Ge", 0.3299, 0.5056, 0.9499], ["O", 0.773, 0.0879, 0.9659], ["O", 0.0042, 0.1662, 0.7261], ["O", 0.8909, 0.685, 0.9618], ["O", 0.4927, 0.9828, 0.6279], ["O", 0.7163, 0.8228, 0.9645], ["O", 0.1402, 0.4875, 0.8744], ["Ge", 0.081, 0.9059, 0.7951], ["Ge", 0.6385, 0.1532, 0.6434], ["N", 0.5194, 0.5124, 0.6285], ["N", 0.1907, 0.3398, 0.9618], ["Ge", 0.0228, 0.7294, 0.8744], ["O", 0.3841, 0.669, 0.7223], ["O", 0.8234, 0.0675, 0.9186], ["O", 0.3669, 0.8231, 0.6775], ["O", 0.2099, 0.8667, 0.7281], ["O", 0.0068, 0.1184, 0.8638], ["N", 0.9951, 0.73, 0.791], ["O", 0.2654, 0.593, 0.7775], ["O", 0.159, 0.1823, 0.6773], ["O", 0.7149, 0.8287, 0.6266], ["O", 0.7724, 0.1138, 0.627], ["Ge", 0.1427, 0.1452, 0.8424], ["Al", 0.944, 0.5911, 0.6568], ["O", 0.0076, 0.3968, 0.8216], ["Ge", 0.2878, 0.6119, 0.8929], ["N", 0.1903, 0.3772, 0.6309], ["Al", 0.5214, 0.642, 0.7036], ["O", 0.9794, 0.4876, 0.6286], ["O", 0.0276, 0.5142, 0.9595], ["N", 0.4956, 0.3403, 0.7772], ["Al", 0.4422, 0.2937, 0.8785], ["N", 0.9891, 0.6864, 0.9108], ["O", 0.8468, 0.2913, 0.8723], ["O", 0.3641, 0.6721, 0.9634]]}, "structure_after_r2scan": {"lattice_angstrom": [[9.567, 5.524, 0.0], [-9.567, 5.524, 0.0], [0.0, 0.0, 47.649]], "sites_fractional": [["Ga", 0.9968, 0.4972, 0.5901], ["Ga", 0.1719, 0.8332, 0.5896], ["Ga", 0.0055, 0.007, 0.5877], ["Ga", 0.1694, 0.3385, 0.5899], ["Ga", 0.3351, 0.667, 0.5861], ["Ga", 0.3325, 0.1694, 0.5892], ["Ga", 0.5054, 0.4986, 0.5882], ["Ga", 0.6709, 0.8301, 0.5871], ["Ga", 0.5003, 0.0002, 0.5875], ["Ga", 0.6644, 0.3281, 0.589], ["Ga", 0.84, 0.6638, 0.5909], ["Ga", 0.8305, 0.1608, 0.5876], ["N", 0.165, 0.6627, 0.5753], ["N", 0.3346, 0.0011, 0.5755], ["N", 0.1692, 0.1732, 0.5741], ["N", 0.3376, 0.5015, 0.575], ["N", 0.5046, 0.8345, 0.5751], ["N", 0.5017, 0.3327, 0.5743], ["N", 0.674, 0.6659, 0.5753], ["N", 0.833, 0.9976, 0.5742], ["N", 0.6673, 0.1634, 0.5745], ["N", 0.8328, 0.4972, 0.5758], ["N", 0.0042, 0.8344, 0.5772], ["N", 0.9981, 0.3308, 0.5766], ["Ga", 0.1655, 0.6659, 0.5344], ["Ga", 0.3331, 0.0007, 0.5345], ["Ga", 0.1676, 0.1682, 0.5341], ["Ga", 0.3338, 0.4992, 0.5342], ["Ga", 0.5011, 0.834, 0.5339], ["Ga", 0.5, 0.333, 0.5342], ["Ga", 0.668, 0.666, 0.5344], ["Ga", 0.8335, 1.0, 0.5338], ["Ga", 0.6668, 0.1668, 0.5339], ["Ga", 0.833, 0.4997, 0.5349], ["Ga", 0.0002, 0.833, 0.5352], ["Ga", 0.0003, 0.3334, 0.5349], ["N", 0.0, 0.5, 0.5209], ["N", 0.1667, 0.8333, 0.5209], ["N", 0.0, 0.0, 0.5209], ["N", 0.1667, 0.3333, 0.5209], ["N", 0.3333, 0.6667, 0.5209], ["N", 0.3333, 0.1667, 0.5209], ["N", 0.5, 0.5, 0.5209], ["N", 0.6667, 0.8333, 0.5209], ["N", 0.5, 0.0, 0.5209], ["N", 0.6667, 0.3333, 0.5209], ["N", 0.8333, 0.6667, 0.5209], ["N", 0.8333, 0.1667, 0.5209], ["Ga", 0.0, 0.5, 0.4798], ["Ga", 0.1667, 0.8333, 0.4798], ["Ga", 0.0, 0.0, 0.4798], ["Ga", 0.1667, 0.3333, 0.4798], ["Ga", 0.3333, 0.6667, 0.4798], ["Ga", 0.3333, 0.1667, 0.4798], ["Ga", 0.5, 0.5, 0.4798], ["Ga", 0.6667, 0.8333, 0.4798], ["Ga", 0.5, 0.0, 0.4798], ["Ga", 0.6667, 0.3333, 0.4798], ["Ga", 0.8333, 0.6667, 0.4798], ["Ga", 0.8333, 0.1667, 0.4798], ["N", 0.1667, 0.6667, 0.4664], ["N", 0.3333, 1.0, 0.4664], ["N", 0.1667, 0.1667, 0.4664], ["N", 0.3333, 0.5, 0.4664], ["N", 0.5, 0.8333, 0.4664], ["N", 0.5, 0.3333, 0.4664], ["N", 0.6667, 0.6667, 0.4664], ["N", 0.8333, 1.0, 0.4664], ["N", 0.6667, 0.1667, 0.4664], ["N", 0.8333, 0.5, 0.4664], ["N", 0.0, 0.8333, 0.4664], ["N", 1.0, 0.3333, 0.4664], ["Ga", 0.1667, 0.6667, 0.4253], ["Ga", 0.3333, 1.0, 0.4253], ["Ga", 0.1667, 0.1667, 0.4253], ["Ga", 0.3333, 0.5, 0.4253], ["Ga", 0.5, 0.8333, 0.4253], ["Ga", 0.5, 0.3333, 0.4253], ["Ga", 0.6667, 0.6667, 0.4253], ["Ga", 0.8333, 1.0, 0.4253], ["Ga", 0.6667, 0.1667, 0.4253], ["Ga", 0.8333, 0.5, 0.4253], ["Ga", 0.0, 0.8333, 0.4253], ["Ga", 1.0, 0.3333, 0.4253], ["N", 0.0, 0.5, 0.4119], ["N", 0.1667, 0.8333, 0.4119], ["N", 0.0, 0.0, 0.4119], ["N", 0.1667, 0.3333, 0.4119], ["N", 0.3333, 0.6667, 0.4119], ["N", 0.3333, 0.1667, 0.4119], ["N", 0.5, 0.5, 0.4119], ["N", 0.6667, 0.8333, 0.4119], ["N", 0.5, 0.0, 0.4119], ["N", 0.6667, 0.3333, 0.4119], ["N", 0.8333, 0.6667, 0.4119], ["N", 0.8333, 0.1667, 0.4119], ["Ga", 0.0, 0.5, 0.3708], ["Ga", 0.1667, 0.8333, 0.3708], ["Ga", 0.0, 0.0, 0.3708], ["Ga", 0.1667, 0.3333, 0.3708], ["Ga", 0.3333, 0.6667, 0.3708], ["Ga", 0.3333, 0.1667, 0.3708], ["Ga", 0.5, 0.5, 0.3708], ["Ga", 0.6667, 0.8333, 0.3708], ["Ga", 0.5, 0.0, 0.3708], ["Ga", 0.6667, 0.3333, 0.3708], ["Ga", 0.8333, 0.6667, 0.3708], ["Ga", 0.8333, 0.1667, 0.3708], ["N", 0.1667, 0.6667, 0.3574], ["N", 0.3333, 1.0, 0.3574], ["N", 0.1667, 0.1667, 0.3574], ["N", 0.3333, 0.5, 0.3574], ["N", 0.5, 0.8333, 0.3574], ["N", 0.5, 0.3333, 0.3574], ["N", 0.6667, 0.6667, 0.3574], ["N", 0.8333, 1.0, 0.3574], ["N", 0.6667, 0.1667, 0.3574], ["N", 0.8333, 0.5, 0.3574], ["N", 0.0, 0.8333, 0.3574], ["N", 1.0, 0.3333, 0.3574], ["H", 0.3333, 1.0, 0.336], ["H", 0.1667, 0.1667, 0.336], ["H", 0.3333, 0.5, 0.336], ["H", 0.5, 0.8333, 0.336], ["H", 0.6667, 0.6667, 0.336], ["H", 0.6667, 0.1667, 0.336], ["H", 0.8333, 0.5, 0.336], ["H", 0.0, 0.8333, 0.336], ["H", 1.0, 0.3333, 0.336], ["Ga", 0.9999, 0.5003, 0.997], ["Ga", 0.1706, 0.8318, 0.9981], ["Ga", 0.9998, 0.0024, 0.0044], ["Ga", 0.1627, 0.3324, 0.0012], ["Ga", 0.3336, 0.6708, 0.0029], ["Ga", 0.3272, 0.1639, 0.0004], ["Ga", 0.4971, 0.5, 0.0015], ["Ga", 0.6675, 0.833, 0.0013], ["Ga", 0.4985, 0.0075, 0.9976], ["Ga", 0.6611, 0.3377, 0.9987], ["Ga", 0.8358, 0.6703, 0.9988], ["Ga", 0.8249, 0.1613, 0.0016], ["N", 0.1645, 0.6655, 0.014], ["N", 0.3304, 1.0, 0.0133], ["N", 0.1672, 0.1691, 0.0151], ["N", 0.3318, 0.5019, 0.0143], ["N", 0.5027, 0.8407, 0.013], ["N", 0.4936, 0.332, 0.0136], ["N", 0.6664, 0.6637, 0.0136], ["N", 0.8318, 0.999, 0.0158], ["N", 0.6627, 0.1727, 0.013], ["N", 0.8316, 0.5, 0.0119], ["N", 0.0045, 0.8353, 0.0129], ["N", 0.9942, 0.331, 0.0126], ["Ga", 0.1654, 0.6663, 0.0544], ["Ga", 0.3328, 0.9994, 0.054], ["Ga", 0.1678, 0.1676, 0.0554], ["Ga", 0.3333, 0.5002, 0.055], ["Ga", 0.501, 0.8356, 0.0542], ["Ga", 0.4994, 0.3328, 0.0545], ["Ga", 0.6674, 0.6662, 0.0545], ["Ga", 0.8328, 0.0, 0.0557], ["Ga", 0.6653, 0.1675, 0.054], ["Ga", 0.8332, 0.4995, 0.0533], ["Ga", 0.0012, 0.8327, 0.0542], ["Ga", 0.999, 0.3337, 0.0539], ["N", 0.0, 0.5, 0.0679], ["N", 0.1667, 0.8333, 0.0679], ["N", 0.0, 0.0, 0.0679], ["N", 0.1667, 0.3333, 0.0679], ["N", 0.3333, 0.6667, 0.0679], ["N", 0.3333, 0.1667, 0.0679], ["N", 0.5, 0.5, 0.0679], ["N", 0.6667, 0.8333, 0.0679], ["N", 0.5, 0.0, 0.0679], ["N", 0.6667, 0.3333, 0.0679], ["N", 0.8333, 0.6667, 0.0679], ["N", 0.8333, 0.1667, 0.0679], ["Ga", 0.0, 0.5, 0.109], ["Ga", 0.1667, 0.8333, 0.109], ["Ga", 0.0, 0.0, 0.109], ["Ga", 0.1667, 0.3333, 0.109], ["Ga", 0.3333, 0.6667, 0.109], ["Ga", 0.3333, 0.1667, 0.109], ["Ga", 0.5, 0.5, 0.109], ["Ga", 0.6667, 0.8333, 0.109], ["Ga", 0.5, 0.0, 0.109], ["Ga", 0.6667, 0.3333, 0.109], ["Ga", 0.8333, 0.6667, 0.109], ["Ga", 0.8333, 0.1667, 0.109], ["N", 0.1667, 0.6667, 0.1224], ["N", 0.3333, 1.0, 0.1224], ["N", 0.1667, 0.1667, 0.1224], ["N", 0.3333, 0.5, 0.1224], ["N", 0.5, 0.8333, 0.1224], ["N", 0.5, 0.3333, 0.1224], ["N", 0.6667, 0.6667, 0.1224], ["N", 0.8333, 1.0, 0.1224], ["N", 0.6667, 0.1667, 0.1224], ["N", 0.8333, 0.5, 0.1224], ["N", 0.0, 0.8333, 0.1224], ["N", 1.0, 0.3333, 0.1224], ["Ga", 0.1667, 0.6667, 0.1635], ["Ga", 0.3333, 1.0, 0.1635], ["Ga", 0.1667, 0.1667, 0.1635], ["Ga", 0.3333, 0.5, 0.1635], ["Ga", 0.5, 0.8333, 0.1635], ["Ga", 0.5, 0.3333, 0.1635], ["Ga", 0.6667, 0.6667, 0.1635], ["Ga", 0.8333, 1.0, 0.1635], ["Ga", 0.6667, 0.1667, 0.1635], ["Ga", 0.8333, 0.5, 0.1635], ["Ga", 0.0, 0.8333, 0.1635], ["Ga", 1.0, 0.3333, 0.1635], ["N", 0.0, 0.5, 0.177], ["N", 0.1667, 0.8333, 0.177], ["N", 0.0, 0.0, 0.177], ["N", 0.1667, 0.3333, 0.177], ["N", 0.3333, 0.6667, 0.177], ["N", 0.3333, 0.1667, 0.177], ["N", 0.5, 0.5, 0.177], ["N", 0.6667, 0.8333, 0.177], ["N", 0.5, 0.0, 0.177], ["N", 0.6667, 0.3333, 0.177], ["N", 0.8333, 0.6667, 0.177], ["N", 0.8333, 0.1667, 0.177], ["Ga", 0.0, 0.5, 0.218], ["Ga", 0.1667, 0.8333, 0.218], ["Ga", 0.0, 0.0, 0.218], ["Ga", 0.1667, 0.3333, 0.218], ["Ga", 0.3333, 0.6667, 0.218], ["Ga", 0.3333, 0.1667, 0.218], ["Ga", 0.5, 0.5, 0.218], ["Ga", 0.6667, 0.8333, 0.218], ["Ga", 0.5, 0.0, 0.218], ["Ga", 0.6667, 0.3333, 0.218], ["Ga", 0.8333, 0.6667, 0.218], ["Ga", 0.8333, 0.1667, 0.218], ["N", 0.1667, 0.6667, 0.2315], ["N", 0.3333, 1.0, 0.2315], ["N", 0.1667, 0.1667, 0.2315], ["N", 0.3333, 0.5, 0.2315], ["N", 0.5, 0.8333, 0.2315], ["N", 0.5, 0.3333, 0.2315], ["N", 0.6667, 0.6667, 0.2315], ["N", 0.8333, 1.0, 0.2315], ["N", 0.6667, 0.1667, 0.2315], ["N", 0.8333, 0.5, 0.2315], ["N", 0.0, 0.8333, 0.2315], ["N", 1.0, 0.3333, 0.2315], ["H", 0.3333, 1.0, 0.2529], ["H", 0.1667, 0.1667, 0.2529], ["H", 0.3333, 0.5, 0.2529], ["H", 0.5, 0.8333, 0.2529], ["H", 0.6667, 0.6667, 0.2529], ["H", 0.6667, 0.1667, 0.2529], ["H", 0.8333, 0.5, 0.2529], ["H", 0.0, 0.8333, 0.2529], ["H", 1.0, 0.3333, 0.2529], ["O", 0.8852, 0.8827, 0.9221], ["Al", 0.6875, 0.6546, 0.6421], ["O", 0.6568, 0.7781, 0.722], ["Al", 0.7341, 0.7736, 0.7534], ["O", 0.6711, 0.6756, 0.6778], ["Al", 0.6486, 0.0544, 0.9363], ["O", 0.5532, 0.6562, 0.7738], ["Ge", 0.1718, 0.1944, 0.6409], ["O", 0.2532, 0.3585, 0.7662], ["O", 0.3269, 0.508, 0.914], ["O", 0.8234, 0.2724, 0.7278], ["Al", 0.6079, 0.2744, 0.7612], ["Ge", 0.6559, 0.196, 0.8793], ["N", 0.8511, 0.9798, 0.6782], ["Al", 0.3673, 0.5282, 0.6405], ["Ge", 0.8486, 0.707, 0.927], ["Al", 0.2651, 0.9833, 0.8448], ["O", 0.1341, 0.4426, 0.7232], ["O", 0.6803, 0.5819, 0.9176], ["Ge", 0.8587, 0.3035, 0.7956], ["O", 0.3567, 0.5482, 0.8195], ["N", 0.4845, 0.0186, 0.958], ["Ge", 0.8383, 0.9949, 0.6415], ["O", 0.0007, 0.3118, 0.7749], ["Al", 0.4917, 0.3274, 0.6412], ["Ge", 0.5451, 0.4965, 0.7624], ["N", 0.6225, 0.2844, 0.6269], ["Ge", 0.4609, 0.3199, 0.7118], ["Al", 0.2867, 0.508, 0.7432], ["O", 0.4527, 0.2903, 0.9164], ["O", 0.1918, 0.8372, 0.8667], ["O", 0.9075, 0.7989, 0.8665], ["Al", 0.7436, 0.3071, 0.6993], ["N", 0.4296, 0.7047, 0.8707], ["O", 0.8015, 0.9336, 0.7692], ["Ge", 0.8803, 0.5803, 0.7682], ["N", 0.1107, 0.9775, 0.8271], ["O", 0.9627, 0.2671, 0.6723], ["O", 0.1041, 0.1318, 0.9129], ["O", 0.7343, 0.8865, 0.8789], ["Al", 0.9274, 0.0284, 0.8958], ["O", 0.8144, 0.9274, 0.8233], ["Ge", 0.3082, 0.0195, 0.7427], ["O", 0.3026, 0.1472, 0.9601], ["O", 0.1721, 0.2624, 0.8169], ["O", 0.4084, 0.4221, 0.8666], ["O", 0.1255, 0.5685, 0.6712], ["Ge", 0.7293, 0.9693, 0.7978], ["Al", 0.2794, 0.643, 0.6913], ["Al", 0.7936, 0.8211, 0.6978], ["O", 0.5732, 0.2782, 0.8654], ["O", 0.6287, 0.6559, 0.8383], ["Ge", 0.0207, 0.7548, 0.7159], ["O", 0.5869, 0.0252, 0.8682], ["Al", 0.426, 0.6771, 0.7926], ["O", 0.36, 0.6795, 0.6256], ["Ge", 0.9725, 0.4352, 0.8576], ["O", 0.4812, 0.5006, 0.9612], ["Al", 0.3722, 0.8304, 0.9433], ["O", 0.0059, 0.7389, 0.68], ["O", 0.2419, 0.7051, 0.9176], ["Ge", 0.4553, 0.5777, 0.8512], ["O", 0.4857, 0.3376, 0.6767], ["O", 0.1956, 0.814, 0.6274], ["O", 0.2055, 0.8094, 0.9605], ["O", 0.3846, 0.9978, 0.8203], ["Ge", 0.3412, 0.8212, 0.6425], ["O", 0.2052, 0.0344, 0.7721], ["O", 0.4776, 0.0728, 0.7628], ["O", 0.8243, 0.4482, 0.6777], ["N", 0.7127, 0.1251, 0.7996], ["Al", 0.0821, 0.6629, 0.9395], ["O", 0.6449, 0.1493, 0.6793], ["N", 0.4693, 0.4783, 0.7268], ["O", 0.6239, 0.179, 0.9167], ["Al", 0.06, 0.4133, 0.6515], ["O", 0.9091, 0.8243, 0.7246], ["Ge", 0.9942, 0.1465, 0.69], ["O", 0.6157, 0.313, 0.7241], ["Ge", 0.1651, 0.1786, 0.9461], ["O", 0.8363, 0.6455, 0.6307], ["Al", 0.5692, 0.8758, 0.8845], ["O", 0.0056, 0.0509, 0.966], ["Al", 0.4821, 0.175, 0.9416], ["Ge", 0.8351, 0.9751, 0.9487], ["Al", 0.1878, 0.406, 0.7975], ["Al", 0.5109, 0.0186, 0.798], ["O", 0.5287, 0.8827, 0.9205], ["Al", 0.301, 0.2305, 0.7663], ["Ge", 0.9852, 0.3015, 0.7369], ["O", 0.606, 0.3348, 0.9605], ["O", 0.9451, 0.5754, 0.8535], ["Ge", 0.7716, 0.8086, 0.8509], ["N", 0.0048, 0.063, 0.6248], ["O", 0.7354, 0.6102, 0.7589], ["O", 0.3849, 0.5737, 0.6756], ["O", 0.5308, 0.8625, 0.7974], ["N", 0.3214, 0.1928, 0.6276], ["N", 0.784, 0.3969, 0.7789], ["N", 0.3184, 0.1735, 0.7291], ["Al", 0.5672, 0.4416, 0.9373], ["O", 0.2834, 0.1419, 0.8621], ["O", 0.9598, 0.5987, 0.7349], ["Ge", 0.3257, 0.5054, 0.9499], ["O", 0.7683, 0.0881, 0.9659], ["O", 0.9971, 0.1544, 0.7265], ["O", 0.8836, 0.6827, 0.9619], ["O", 0.4926, 0.9801, 0.6283], ["O", 0.7094, 0.8225, 0.9645], ["O", 0.1291, 0.4836, 0.875], ["Ge", 0.0725, 0.8961, 0.795], ["Ge", 0.6392, 0.1506, 0.6437], ["N", 0.5182, 0.5089, 0.6284], ["N", 0.1882, 0.3389, 0.9619], ["Ge", 0.0165, 0.7278, 0.8746], ["O", 0.3777, 0.6605, 0.7221], ["O", 0.8147, 0.0641, 0.9186], ["O", 0.3629, 0.8171, 0.6776], ["O", 0.2005, 0.8543, 0.7286], ["O", 0.9959, 0.109, 0.8637], ["N", 0.984, 0.7197, 0.7915], ["O", 0.2627, 0.5788, 0.7761], ["O", 0.1583, 0.1786, 0.6777], ["O", 0.7137, 0.8251, 0.6266], ["O", 0.7711, 0.1095, 0.6272], ["Ge", 0.1325, 0.1372, 0.8424], ["Al", 0.9484, 0.585, 0.6583], ["O", 0.9918, 0.3888, 0.8225], ["Ge", 0.2788, 0.6091, 0.8926], ["N", 0.1888, 0.3739, 0.6311], ["Al", 0.5146, 0.6336, 0.7037], ["O", 0.9786, 0.4833, 0.6287], ["O", 0.0249, 0.5143, 0.9597], ["N", 0.4891, 0.3296, 0.7771], ["Al", 0.4315, 0.2888, 0.8783], ["N", 0.984, 0.6864, 0.9111], ["O", 0.8378, 0.2895, 0.8738], ["O", 0.3596, 0.6712, 0.9635]]}, "definitions": "The barrier for holes is the channel's valence edge less the insulator's, and that for electrons is the insulator's conduction edge less the channel's. By our own rule, the glass's valence edge passes over one filled level for every 20 anions, which in oxides usually puts it 0.2 to 0.7 eV under the highest, and with nitrogen can put it further. Its conduction edge passes over up to as many empty levels that are spread over fewer than ten atoms.", "run_times": ["r²SCAN and HSE06 on the channel's crystal (4 atoms): 11 s on 16 vCPUs (Intel Xeon).", "melt, quench and vibrations of the glass with PET-MAD, 6 runs (119 atoms): 2,036 to 2,453 s each on 4 vCPUs (AMD EPYC).", "r²SCAN relaxation of the glass in the DFT code, 6 runs (119 atoms): 156 to 549 s each on 16 vCPUs (AMD EPYC, Intel Xeon).", "levels of the glass in the DFT code, once with HSE06 and twice with dielectric-dependent PBE0, 6 runs (119 atoms): 254 to 769 s each on 16 vCPUs (AMD EPYC, Intel Xeon).", "melt and quench of the insulator on the channel with PET-MAD, 10 runs (306 atoms): 815 to 2,734 s each on 16 vCPUs (AMD EPYC, Intel Xeon).", "r²SCAN relaxation of the stack in the DFT code, 10 runs (396 atoms): 399 to 2,126 s each on 16 vCPUs (AMD EPYC, Intel Xeon)."]}